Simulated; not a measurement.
{"formula": "Ti4AlC2Se", "space_group": "P-6m2", "property": "electric field gradients and quadrupole couplings", "method": {"name": "r²SCAN", "program": "dft", "known_error": "In our tests on 74 crystals, 83 quadrupole couplings of various elements lay typically 10% from the measured ones, and within 25% four times in five, though small ones can be far off."}, "notes": ["The gradients are for atoms at rest. Vzz is the tensor's principal value of largest size. A coupling is the size of eQVzz/h, for the isotope's tabulated quadrupole moment Q (Stone, IAEA, INDC(NDS)-0833, 2021). A site's number counts its element's sites in the structure's order."], "caution": "Some of these results are doubtful; see the notes after them.", "values": {"sites": {"Ti1": {"Vzz_1e21_V_per_m2": 1.04, "asymmetry": 0.0, "isotope": "49Ti", "quadrupole_coupling_size_MHz": 6.21, "highest_NQR_line_MHz": 1.33}, "Ti2": {"Vzz_1e21_V_per_m2": 2.06, "asymmetry": 0.0, "isotope": "49Ti", "quadrupole_coupling_size_MHz": 12.3, "highest_NQR_line_MHz": 2.63}, "Al": {"Vzz_1e21_V_per_m2": -4.77, "asymmetry": 0.0, "Vzz_axis": "along c", "isotope": "27Al", "quadrupole_coupling_size_MHz": 16.9, "highest_NQR_line_MHz": 5.07}, "C": {"Vzz_1e21_V_per_m2": 0.28, "asymmetry": 0.0}, "Se": {"Vzz_1e21_V_per_m2": 6.69, "asymmetry": 0.0}}}, "structure": {"cell": {"a": 3.161, "c": 12.654}, "sites": [["Ti", "2g", 0, 0, 0.3543], ["Ti", "2h", "1/3", "2/3", 0.1775], ["Al", "1a", 0, 0, 0], ["C", "2i", "2/3", "1/3", 0.2651], ["Se", "1d", "1/3", "2/3", 0.5]], "relaxed_in": "r²SCAN", "starting_structure": "a calculated one from the Open Quantum Materials Database"}, "ground_state": {"method": "r²SCAN", "program": "dft", "energy_above_hull_meV_per_atom": 26, "magnetic_order": "none"}, "notes_on_the_results": {"notes": ["By Löwdin's projections, Al's p orbital along the axis of Vzz holds 1.05 electrons, and the two across it 0.67 each on average. These counts move charge from anions to cations, so they compare only between sites with like neighbours, and to about 0.03 electron. In our tests such counts followed large changes of a gradient, but not always those of about 10%.", "At Ti1, Ti2, C and Se, a coarser mesh of k-points may change the gradient by up to a quarter, or by 0.04 × 10²¹ V/m² where it is small."]}, "run_times": {"this_property": ["r²SCAN single point with electric field gradients (8 atoms, 4,732 k-points): 15 s on 16 vCPUs (AMD EPYC).", "r²SCAN single point with electric field gradients (8 atoms, 2,000 k-points): 18 s on 4 vCPUs (AMD EPYC).", "r²SCAN single point (8 atoms, 1,024 k-points): 21 s on 4 vCPUs (AMD EPYC).", "Together these used 6.6 vCPU-minutes."]}}